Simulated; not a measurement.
{"formula": "La3VN5", "space_group": "I4/mcm", "property": "magnetic moments under pressure", "method": {"name": "r²SCAN, from cells of slightly less and more volume with the shape and atoms relaxed, at 0 K", "program": "dft", "known_error": "In our tests of r²SCAN on three strongly magnetic metals, the net moment's fall with pressure was within 12% of the measured one in two of them, but three times too small in YFe₂, and in 29 crystals whose d ln m/d ln V was 1 or more, another meta-GGA found no magnetic order in half, and typically differed by a factor of two in the rest."}, "notes": ["The remaining notes are on the crystal's structure and ground state.", "r²SCAN can give a metal moments that are too large, or that the real one lacks, and can choose the wrong order."], "values": {"log_moment_slope_with_log_volume": 1.11, "hydrostatic_bulk_modulus_GPa": 132}, "structure": {"cell": {"a": 6.893, "c": 11.396}, "sites": [["La", "4a", 0, 0, 0.25], ["La", "8h", 0.1745, 0.6745, 0], ["V", "4b", 0, 0.5, 0.25], ["N", "4c", 0, 0, 0], ["N", "16l", 0.1442, 0.6442, 0.3477]], "relaxed_in": "r²SCAN", "starting_structure": "a calculated one from the Alexandria database"}, "ground_state": {"method": "r²SCAN", "program": "dft", "energy_above_hull_meV_per_atom": 20, "magnetic_order": "ferromagnetic"}, "notes_on_the_results": {"notes": ["With 2% less and more volume (steps of 0.02 in ln V), and the shape and atoms relaxed, in the same magnetic order, the pressure changes by +2.76 and −2.53 GPa, which is a bulk modulus of 132 GPa. Each 1% of volume changes a by 0.40% and c by 0.21%.", "The integral of the spin density's size, which is 0.14 μB per atom, changes by −2.05% when squeezed and by +2.38% when stretched, so d ln m/d ln V is 1.11. The net moment changes by −0.006 and +0.007 μB per formula unit."]}, "run_times": {"this_property": ["r²SCAN relaxation in a fixed cell, 5 runs (18 atoms, 7×7×7 k-mesh, spin-polarised): from 30 s (3 steps) to 3.0 min (4 steps) on 16 vCPUs (Intel Xeon), summing to 5.8 min."]}}